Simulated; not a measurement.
{"formula": "TiTaMn2", "space_group": "Fm-3m", "property": "optical response and colour of a metal", "method": {"name": "r²SCAN", "program": "dft", "known_error": "In our tests on 21 metals, its reflectance near 633 nm missed the measured one by 4 percentage points in the median, but by 19 to 28 in copper, TiN and AuAl₂, and in an earlier test by 38 in VN."}, "notes": ["The spectrum is that of independent particles, without local fields or spin–orbit coupling. The free electrons' damping isn't calculated, but taken as 0.1 eV. The transitions between bands are smeared by 0.1 eV, and their lifetimes, which would smooth peaks and dips, are left out.", "A reflectance is a flat surface's at normal incidence, and the colour is that of its mirror reflection in daylight. They and ε are means over polarisations. The film is free-standing and has that mean ε, and the sunlight is AM1.5G. The sphere is far smaller than the wavelength, and a value for a range is a mean over photon energy.", "These are the figures of the magnetic order that is given, and can change much with that order. The plasma energy and colour can be far off if the moments are false.", "The lowest plasmon is taken as the first energy at which ε₁ rises through zero with an ε₂ under 2, or under 5 if that zero is sharp. The strongest peak of energy loss can lie far higher. Over 8 eV ε₁ often grazes zero, so the plasmon can be many eV wide, and another zero could have counted. Its energy hasn't been tested against measurement.", "The remaining notes are on the crystal's structure and ground state.", "r²SCAN can give a metal moments that are too large, or that the real one lacks, and can choose the wrong order."], "structure": {"cell": {"a": 6.019}, "sites": [["Ti", "4a", 0, 0, 0], ["Ta", "4b", 0.5, 0.5, 0.5], ["Mn", "8c", 0.25, 0.25, 0.25]], "relaxed_in": "r²SCAN", "starting_structure": "a calculated one from the Open Quantum Materials Database"}, "values": {"unscreened_plasma_energy_of_free_electrons_eV": 5.47, "lowest_plasmon_eV": 10.82, "interband_onset_eV": null, "reflectance_percent": {"450 nm": 59, "550 nm": 55, "633 nm": 52, "650 nm": 52}, "permittivity_at_633_nm": {"ε1": 18, "ε2": 25}, "interband_ε2": {"0.5 eV": 29, "0.75 eV": 26, "1 eV": 10, "1.25 eV": 12, "1.5 eV": 17, "2 eV": 25, "3 eV": 29, "5 eV": 21}, "colour_CIELAB": {"L*": 79, "a*": -2, "b*": -3, "C*": 4}, "sunlight_absorbed_by_an_opaque_piece_percent": 44, "daylight_through_a_10_nm_film_percent": 14, "absorption_of_a_small_sphere_in_water_um2_per_um3": {"400 to 700 nm": 7.1, "700 to 1350 nm": 5.6}, "mean_interband_ε2_from_800_to_2500_nm": 17}, "ground_state": {"method": "r²SCAN", "program": "dft", "energy_above_hull_meV_per_atom": 4, "magnetic_order": "ferrimagnetic"}, "notes_on_the_results": {"notes": ["The mean ε₁ first rises through zero at 1.11 eV, but with an ε₂ of 13 that is too damped to count as a plasmon. The lowest zero that is sharp, or has little loss, is the plasmon at 10.82 eV.", "Up to 8 eV, the mean ε₂ of the transitions between bands has local peaks of 33 at 2.5 eV and 21 at 4.7 eV. It is already over 1 at 0.3 eV, the lowest energy that is looked at, so no onset is given. A clear window, in which it stays under 1 just above the plasmon, is looked for only where the plasmon lies under 5 eV.", "Between 0.5 and 5 eV, a small sphere of it in water absorbs with its most prominent peak at 4.20 eV, where its cross-section for each volume is 37 μm² per μm³ and ε is −2.0 + 12i. The sphere's plasmon needs ε₁ near −3.5 and a small ε₂."]}, "run_times": {"this_property": ["r²SCAN single point with independent-particle optics (4 atoms, 16×16×16 k-mesh, 38 empty bands, spin-polarised): 4.3 min on 4 vCPUs (AMD EPYC)."]}}